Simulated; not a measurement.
{"formula": "Rb2VO(P2O7)", "space_group": "P2_12_12_1", "property": "orbital make-up of the electronic states", "method": {"name": "r²SCAN+U (U = 1 eV on V), with Löwdin's projections of the states", "program": "our DFT code", "known_error": "In our tests on eleven compounds of Cr to Ni, VASP's U, which acts on other orbitals than our DFT code's, gave the d states 1 to 9 points more of the valence edge, in one made the lowest empty state another band's, and moved the d states' centre up by up to 0.4 eV and the anion's p down by up to 0.6 in the five where those were compared, while another choice of orbitals often changes a share by 10 to 60% of itself."}, "notes": ["Our DFT code projects the states on free atoms' orbitals, made orthogonal by Löwdin's method, and our own script averages over energy, so counts and shares are approximate.", "A shell's centre is the mean energy of the middle 80% of its filled states, over all its element's atoms, and its marks are the means around their 10% and 90% points. Its count includes its share of the bonds, so a formally empty shell has one too.", "What a shell has below the lowest energy that is counted, as in the 2s bands of N, O and F, is left out, so its count can be short.", "Energies are from the valence-band top, and states are counted down to −12 eV, or −17 for Rb 4p. A shell may have gaps between its marks, so its centre is a mean and needn't be a level. Weight in a distant band can pull a mark far out, and the centre too.", "The U lowers the filled states of the shell that it acts on and raises the empty ones, so these figures depend on its size.", "The shares of the highest filled and the lowest empty state are means over any states that are degenerate with them. Those within 0.3 eV can differ, since a flatter band nearby can outweigh that state.", "The rest of the states lies in shells that aren't named, such as most elements' outer s, or in no orbital, as between the atoms. Most metals' empty p shells aren't projected on, so their neighbours' counts and shares take in part of that weight.", "These states are calculated without spin–orbit coupling, which would split Rb 4p.", "The remaining notes are on the crystal's structure and ground state.", "r²SCAN+U can choose the wrong magnetic order, or give one to a crystal that really has none.", "A U can give moments to a compound with one d electron that really has none, as it does the metal SrVO₃, and VO₂, whose ions really pair."], "caution": "The crystal's structure or ground state is in some doubt; see the notes after the results.", "values": {"filled_shells": {"Rb 4p": {"electrons_per_atom": 6.0, "centre_eV": -9.57, "lower_mark_eV": -9.7, "upper_mark_eV": -9.4}, "V 3d": {"electrons_per_atom": 3.0, "centre_eV": -3.3, "lower_mark_eV": -6.6, "upper_mark_eV": 0.0}, "P 3p": {"electrons_per_atom": 1.1, "centre_eV": -6.31, "lower_mark_eV": -9.8, "upper_mark_eV": -3.2}, "O 2p": {"electrons_per_atom": 5.0, "centre_eV": -3.92, "lower_mark_eV": -7.5, "upper_mark_eV": -1.8}}, "shares_within_0.3_eV_of_the_valence_band_top_percent": {"V 3d": 75, "O 2p": 22, "P 3p": 1, "the rest": 2}, "shares_within_0.3_eV_of_the_conduction_band_bottom_percent": {"V 3d": 69, "O 2p": 26, "P 3p": 1, "the rest": 5}, "shares_of_the_highest_filled_state_percent": {"V 3d": 74, "O 2p": 23, "the rest": 2}, "shares_of_the_lowest_empty_state_percent": {"V 3d": 69, "O 2p": 24, "P 3p": 1, "the rest": 6}, "other_spins_edge_below_the_valence_band_top_eV": 1.43, "other_spins_edge_above_the_conduction_band_bottom_eV": 0.71, "top_and_bottom_have_opposite_spins": false}, "structure": {"cell": {"a": 7.078, "b": 9.113, "c": 12.975}, "sites": [["Rb", "4a", 0.2269, 0.1702, 0.4079], ["Rb", "4a", 0.2285, 0.6085, 0.5912], ["V", "4a", 0.2471, 0.2414, 0.8081], ["P", "4a", 0.0056, 0.0282, 0.6521], ["P", "4a", 0.088, 0.0118, 0.1627], ["O", "4a", 0.0104, 0.6591, 0.3197], ["O", "4a", 0.0289, 0.9248, 0.0712], ["O", "4a", 0.055, 0.5609, 0.9553], ["O", "4a", 0.0542, 0.1694, 0.7123], ["O", "4a", 0.0908, 0.9254, 0.2647], ["O", "4a", 0.1335, 0.4379, 0.7834], ["O", "4a", 0.1765, 0.195, 0.9204], ["O", "4a", 0.1954, 0.9299, 0.6494]], "relaxed_in": "r²SCAN+U (U = 1 eV on V)", "starting_structure": "a measured one from the Crystallography Open Database"}, "ground_state": {"method": "r²SCAN+U", "program": "our DFT code", "energy_above_hull_meV_per_atom": 0, "magnetic_order": "ferromagnetic", "kind_of_order_is_decided_in_this_method": false}, "notes_on_the_results": {"notes": ["The highest energy at which Rb 4p holds most of the states is −9.44 eV, and the next band begins 0.55 eV above that.", "The remaining notes are on the crystal's structure and ground state.", "The magnetic order is undecided, since the lowest states are too close to rank with confidence.", "The electrons with a U may settle in several states, and this is the lowest that a search found in this cell."]}, "run_times": {"this_property": ["Our DFT code, r²SCAN+U single point with density of states (52 atoms, 36 k-points, 240-point k-mesh for the density of states, spin-polarised): 17 min on 16 vCPUs (AMD EPYC)."]}}